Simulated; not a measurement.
{"title": "A matched pair for the selective deposition of Mo: MoCl₅, with BuPO₃H₂ as the inhibitor, on Mo(110) and on Ta₂O₅", "precursor": "MoCl₅ [molybdenum pentachloride]", "inhibitor": "BuPO₃H₂ [butylphosphonic acid]", "co-reactant": "H₂ [hydrogen]", "series": ["Selective deposition: MoCl₅ [molybdenum pentachloride], after each inhibitor, on two surfaces. The first is bare Mo(110), and the second is amorphous Ta₂O₅ with 4.7 OH per nm²", "Selective deposition: MoCl₅ [molybdenum pentachloride], after BuPO₃H₂ [butylphosphonic acid], on two surfaces. The first is bare Mo(110), and the second is each member in turn"], "method": "Plane-wave PAW DFT, on periodic slabs. Learned potentials quenched any glass and proposed the poses and paths, and r²SCAN+rVV10 refined the lowest, so it gives the structures, bond lengths and charges. The other functionals' energies are single points on those structures, with hybrids only where the slab has a gap. A lower pose or path may exist, and only a few sorts of first reaction were searched. On a layer those were up to three sorts at what is left of the surface, and one attack on the inhibitor.", "known_errors": "Such calculations failed our test of whether they predict a measured selectivity. A kinetic rule, which we fixed beforehand, turned their energies into a call of growth on one surface, on the other, or with no selectivity. It was right for 22 of 50 published cases (44%), where always saying “no selectivity” is right for 25. Of the 25 selective cases it got 6 and had 3 backwards, and it called 9 of the other 25 selective. Where all the functionals agreed it was right for 19 of 38. On 24 further cases it got 11, as does that same guess. This tests the slabs, the energies and that rule together, and says nothing of any one energy's accuracy. The simpler comparisons of rates that are given here weren't tested themselves, and neither they nor the methods' agreement should be read as a forecast of whether or where a film grows. Each surface is one small, ideal patch, which is taken to stay as it is. A rate is that of the most reactive site that was found, however scarce, so a face with few such sites can seem as reactive as one with many. Steps, grain boundaries, dirt, later reactions, the precursor's decomposition in the gas and the growth of nuclei are left out, so a ratio of first steps' rates isn't a film's selectivity. This method's transition states missed our check against measurements: r²SCAN+rVV10 put 18 of 19, mostly of small molecules on silicon and metals, lower against the gas than experiments do, and was off by 0.38 eV on average (76% of their mean size, or 3.7 decades in a rate at 250 °C), and rev-vdW-DF2 by 0.30 eV (59%). A second check judged r²SCAN+rVV10's mean errors by pass marks that we fixed beforehand. Its measurements are mostly of small molecules, and its desorptions mostly of weakly bound ones, near 200 K. The 55 free-energy barriers to desorption from metals were 22% off, mostly too high, which passes, but is no better than guessing one value for all (rev-vdW-DF2 was 30% off, mostly too low, and misses). Without Au and Ag r²SCAN+rVV10's error is 32%, which would miss. The 31 on bare oxides and graphite were 18% off, which passes (rev-vdW-DF2 was 29% off, and misses). The 20 prefactors of desorption were 1.5 decades off, mostly too high, which only just passes, but is no better than guessing one value for all. The 16 free-energy barriers to a first reaction on metals were 26% off, mostly too low, which misses (rev-vdW-DF2 was 26% off, mostly too low, and misses). The 14 free-energy barriers to a layer's decomposition on metals were 51% off, mostly too high, which misses, and is no better than guessing one value for all (rev-vdW-DF2 was 50% off, and misses). The worst was four times too high, in a perfect layer that left its fragments no free site, and 3 more layers gave no value. The 10 chances that a precursor reacts at a collision were 4.2 decades off, too high in 8, which misses, and is no better than guessing one value for all (rev-vdW-DF2 was 4.0 decades off, too high in 8, and misses). About half of those references are our estimates from the dose that saturates a face, whereas the calculation is for its best site. The 12 chances that H₂ or CH₄ reacts at a collision with a metal were 1.6 decades off, too high in 12, which passes (rev-vdW-DF2 was 1.0 decades off, too high in 10, and passes). The 43 full layers' densities were 27% off, which misses. On metals the outcome was right for 42 of 43 molecules that react on heating, and 18 of 27 that leave whole, which misses. Another 5 of its slowest cases hadn't ended. No rate was checked for a precursor of Mo, Ru or Hf, on a native oxide, or for any precursor on a layer. The Ta₂O₅ slab isn't in its lowest form. The values here count from the slab as it was prepared, unless they say otherwise.", "definitions": "Energies are electronic ones, in eV, with no zero-point term. A binding energy, a top and a reaction energy count from the surface and the molecule apart, and are negative where they lie lower. A reaction's top is its highest saddle, or what stands in for one, and its products may lie higher still. Its barrier is that top above the whole molecule's bound state, as it's given. No barrier was searched between that state and the gas or a path's start, so the desorption barrier is taken as the binding's size. A reaction's values are those of the site where its path was followed, and its product may lie lower at another. A table of the fastest reaction's rates takes each method's own fastest at each temperature. But on a layer each reaction's way in from the gas was followed too, and gives the top where it's the harder step. A layer's loss counts from the intact layer, with any co-reactant apart. It's that of one of the better-held molecules, so a weaker one may go sooner, and the last ones later. A method that has no value for it is given r²SCAN+rVV10's in the fates. Those and the uptakes are a freshly dosed layer's, before any co-reactant. A star marks what is bound to the surface, and ·H a molecule or ligand that has taken up a hydrogen.", "rates": {"about": "Rates are by transition-state theory, from each named method's energies on r²SCAN+rVV10's structures, with a value for each temperature. The spread is the range of the methods' logarithms. rev-vdW-DF2 and optB88-vdW are close kin, so their agreement shows little. Gases are ideal, with their translation, rigid rotation, symmetry number and spin. Calculated vibrations are r²SCAN+rVV10's harmonic ones, of the whole molecule and of the surface's light atoms that it engages. A small imaginary one counts as real, and any under 50 cm⁻¹ is raised to that. Vibrations from the clean face are r²SCAN+rVV10's harmonic ones for the same sort of state without the inhibitor, so they leave out any entropy that crowding takes. Estimated vibrations come from a rule of ours, which turns a gas's rigid motions into soft vibrations and is fitted to calculated ones, so their prefactors are only typical ones. On 919 calculated states, most of them outside that fit, it misses the free energy's thermal part by 12% on average (about 13-fold in a rate at 280 °C), and by far more with bulky ligands, so it's shifted to match a like calculated state where there is one. Every site is taken to cover 0.2 nm², to match the calculated one, to ignore its neighbours and to trap each molecule that strikes it while it's empty. Desorption follows from that by detailed balance. “At once” marks a constant over kT/h, about 10¹³ s⁻¹, where this theory fails and no spread is given. A reaction's rate is how fast an unreacted site is converted for good, if that were its only reaction. A product can fall back until its by-product leaves, or until a further step uses it up, which is assumed to take a second. Only the time that a site spends unreacted is counted, so a rate can exceed that step's. A reaction with no barrier, whose product lies below the bound molecule, is taken straight from the gas, with no wait as that molecule, so its rate is an upper limit. A layer's group that leaves as a molecule counts as lost only once it's in the gas. An H atom that splits off an arriving molecule on a metal is assumed not to return. The rate includes the wait for a molecule, so it can't exceed the collisions, and methods that all reach that limit may still differ on the barrier. Tunnelling, other conformers and a weakly bound molecule's free gliding are left out, so the spread isn't the whole error. These are single steps on an ideal face, and not rates of growth.", "celsius": [250, 400, 550], "pressures_Pa": {"precursor": 10, "inhibitor": 100, "co-reactant": 100}}, "surfaces": {"Mo(110)": {"is": "bare Mo(110)", "work_function_eV": {"r²SCAN+rVV10": 4.74}}, "Ta₂O₅": {"is": "amorphous Ta₂O₅ with 4.7 OH per nm²", "note": "This is one patch of 1.3 nm² of one glass, whose sites differ from each other and from other patches'.", "slab's_band_edges_from_the_vacuum_eV": {"r²SCAN+rVV10": {"highest_filled": -6.63, "lowest_empty": -2.87}, "HSE06-D3(BJ)": {"highest_filled": -7.41, "lowest_empty": -2.54}}}}, "precursor_on_the_clean_surfaces": {"Mo(110)": {"cell": "1.12 nm², 64 atoms before the gas, 3×3 k-points and 510 eV", "doubts": ["Some of these results are doubtful; see the notes after them."], "whole_molecule": {"held_by": "4 bonds between its Mo and the face's Mo and 8 bonds between its Cl and the face's Mo", "shortest_distances_Å": {"its Mo to the face's Mo": 2.58, "its Cl to the face's Mo": 2.41}, "its_most_stretched_bond": "Mo–Cl, by 16%", "bader_charge_of_the_bound_molecule_e": -1.8, "binding_energy_eV": {"r²SCAN+rVV10": -6.78, "rev-vdW-DF2": -6.31, "optB88-vdW": -6.23, "spread": "0.55 eV (8%)"}, "vibrations": "calculated"}, "fastest_reaction_by_r²SCAN+rVV10_at_400_C": {"equation": "MoCl₅ → MoCl₄* + Cl*", "doubts": ["Some of these results are doubtful; see the notes after them."], "sort": "scission of its Mo–Cl bond", "bader_charge_of_the_gas's_atoms_at_its_end_e": -2.19, "reaction_energy_eV": {"r²SCAN+rVV10": -7.56, "rev-vdW-DF2": -6.98, "optB88-vdW": -6.85, "spread": "0.71 eV (9%)"}, "vibrations": "calculated", "notes_on_the_results": {"doubts": ["No barrier was found on the path to its product, so its rate is an upper limit."]}}, "notes_on_the_results": {"doubts": ["The search for poses also met a reacted state (MoCl₅ → MoCl₃* + Cl* + Cl*) at about -7.7 eV in r²SCAN+rVV10, below the bound molecule and every product on the surface that is given. No path to it is given, so the molecule may be held more firmly than these values and rates suggest."]}}}, "inhibitor_on_the_clean_surfaces": {"Mo(110)": {"cell": "1.12 nm², 64 atoms before the gas, 3×3 k-points and 540 eV", "whole_molecule": {"held_by": "2 bonds between its O and the face's Mo", "shortest_distances_Å": {"its O to the face's Mo": 2.25}, "its_most_stretched_bond": "P–O, by 4%", "bader_charge_of_the_bound_molecule_e": -0.18, "binding_energy_eV": {"r²SCAN+rVV10": -2.02, "rev-vdW-DF2": -1.75, "optB88-vdW": -1.84, "spread": "0.27 eV (13%)"}, "vibrations": "calculated", "desorption": {"log10_prefactor_per_second_at_400_C": 18.7, "log10_rate_constant_per_second": {"r²SCAN+rVV10": [-0.3, 3.9, 6.6], "rev-vdW-DF2": [2.2, 5.9, 8.2], "optB88-vdW": [1.3, 7.7]}}}, "fastest_reaction_by_r²SCAN+rVV10_at_400_C": {"equation": "BuPO₃H₂ → O₂P(OH)Bu* + H*, by O–H scission", "doubts": ["Some of these results are doubtful; see the notes after them."], "sort": "scission of its O–H bond", "lengths_at_its_top_Å": {"O–H, parting": 1.22}, "bader_charge_of_the_gas's_atoms_at_its_end_e": -1.27, "vibrations": "calculated", "log10_prefactor_per_second_at_400_C": 12.9, "notes_on_the_results": {"doubts": ["Its reaction energy is that of a lower form of the product, to which no way was calculated."]}}, "other_reactions": [{"equation": "BuPO₃H₂ → C₄H₁₀O₃P* + H*, by C–H scission", "doubts": ["Some of these results are doubtful; see the notes after them."], "notes_on_the_results": {"doubts": ["Its reaction energy is that of a lower form of the product, to which no way was calculated."]}}, {"equation": "BuPO₃H₂ → PC₄H₁₁O₂* + O*", "doubts": ["Some of these results are doubtful; see the notes after them."], "notes_on_the_results": {"doubts": ["Its reaction energy is that of a lower form of the product, to which no way was calculated."]}}]}, "Ta₂O₅": {"cell": "1.27 nm², 102 atoms before the gas, 1×1 k-points and 540 eV", "whole_molecule": {"held_by": "1 bond between its O and the face's Ta and 2 hydrogen bonds between its H and the face's O", "shortest_distances_Å": {"its O to the face's Ta": 2.13, "its H to the face's O": 1.54}, "its_most_stretched_bond": "O–H, by 6%", "bader_charge_of_the_bound_molecule_e": 0.04, "binding_energy_eV": {"r²SCAN+rVV10": -2.28, "rev-vdW-DF2": -2.03, "optB88-vdW": -2.25, "HSE06-D3(BJ)": -2.28, "ωB97M-V": -2.26, "spread": "0.25 eV (11%)"}, "vibrations": "calculated", "desorption": {"log10_prefactor_per_second_at_400_C": 20.9, "log10_rate_constant_per_second": {"r²SCAN+rVV10": [-0.3, 4.4, 7.4], "rev-vdW-DF2": [2.1, 6.3, 8.9], "optB88-vdW": [0.0, 4.6, 7.6], "HSE06-D3(BJ)": [-0.3, 4.5, 7.4], "ωB97M-V": [-0.1, 4.6, 7.6], "spread": [2.4, 1.9, 1.5]}}}, "fastest_reaction_by_r²SCAN+rVV10_at_400_C": {"equation": "OH* + BuPO₃H₂ → O₂P(OH)Bu* + H₂O", "doubts": ["Some of these results are doubtful; see the notes after them."], "sort": "condensation of its O–H with the face's O–H group", "lengths_at_its_top_Å": {"O–H, parting": 1.38, "H–O, forming": 1.06, "Ta–O, forming": 2.77}, "desorption_barrier_of_the_by_product_eV": {"rev-vdW-DF2": 1.2, "optB88-vdW": 1.24, "HSE06-D3(BJ)": 1.21, "ωB97M-V": 1.3}, "vibrations": "calculated and estimated", "log10_prefactor_per_second_at_400_C": 13.7, "notes_on_the_results": {"doubts": ["Another proposed path, which might be lower, came to nothing in DFT.", "One of its bonds parts where no saddle was located, so its saddle is that of another stage."]}}, "other_reactions": [{"equation": "BuPO₃H₂ → PC₄H₁₀O₃* + H*", "doubts": ["Some of these results are doubtful; see the notes after them."], "notes_on_the_results": {"doubts": ["No barrier was found.", "At 400 °C its product mostly falls back.", "Its path starts from a shallow minimum 0.23 eV above the bound molecule in r²SCAN+rVV10, so a molecule that has settled needs at least that much.", "Its reaction energy is that of a lower form of the product, to which no way was calculated."]}}, {"equation": "BuPO₃H₂ → O₂P(OH)Bu* + H*, by O–H scission", "notes_on_the_results": {"doubts": ["At 400 °C its product mostly falls back."]}}]}}, "inhibitor_layers": {"Mo(110)": {"form": "a layer of PC₄H₁₀O₃ from BuPO₃H₂, held by O–Mo bonds (BuPO₃H₂ → PC₄H₁₀O₃* + ½ H₂)", "doubts": ["Some of these results are doubtful; see the notes after them."], "height_Å": 8.9, "bonds_to_the_face": {"O–Mo": {"for_each_molecule": 2.8, "mean_Å": 2.26}}, "share_of_the_face_hidden_from_above": 1.0, "widest_opening_from_above_Å": 0.0, "widest_opening_with_one_missing_Å": 0.2, "energy_of_adding_the_first_eV": {"r²SCAN+rVV10": -3.11, "rev-vdW-DF2": -2.81, "optB88-vdW": -2.94, "spread": "0.30 eV (10%)"}, "loss_by_heat": {"equation": "2 PC₄H₁₀O₃* → PC₄H₁₀O₂* + PC₄H₉O₃* + HO*", "doubts": ["An acid's layer on a metal may also decompose by C–H scission, which wasn't searched, and so may go far sooner than this.", "Some of these results are doubtful; see the notes after them."], "reaction_energy_eV": {"r²SCAN+rVV10": 0.24, "rev-vdW-DF2": 0.19, "optB88-vdW": 0.3, "spread": "0.11 eV (46%)"}, "vibrations": "calculated and estimated", "log10_rate_of_crossing_its_top_per_molecule_per_second": {"r²SCAN+rVV10": [-1.7, 1.7, 3.8], "rev-vdW-DF2": [-0.3, 2.8, 4.7], "optB88-vdW": [-2.1, 1.4, 3.6], "spread": [1.8, 1.4, 1.1]}, "notes_on_the_results": {"doubts": ["By r²SCAN+rVV10 at 400 °C its product mostly falls back, so its rate of crossing is an upper limit on its decomposing by this path.", "In 2 PC₄H₁₀O₃* → PC₄H₁₀O₂* + PC₄H₉O₃* + HO* nothing was followed to the gas. Its products lie where the path ended, which may be far above their lowest places. So the molecule may decompose nearly as fast as it crosses that top.", "No result was reached for P–C scission, which might be fast."]}}, "loss_by_H₂": {"equation": "C₄H₁₀O₃P* + H₂ → BuPO₃H₂ + H*", "doubts": ["Some of these results are doubtful; see the notes after them."], "reaction_energy_with_the_by_product_in_the_gas_eV": {"r²SCAN+rVV10": 1.15, "rev-vdW-DF2": 0.74, "optB88-vdW": 1.12, "spread": "0.41 eV (36%)"}, "vibrations": "calculated", "log10_rate_per_molecule_per_second": {"r²SCAN+rVV10": [-6.6, -4.2, -2.8], "rev-vdW-DF2": [-7.2, -4.7, -3.2], "optB88-vdW": [-8.3, -5.5, -3.8], "spread": [1.7, 1.3, 1.0]}, "notes_on_the_results": {"doubts": ["Another proposed path, which might be lower, came to nothing in DFT.", "A stretch of its way has no located saddle, and a higher one may lie there.", "This is of H₂'s binding. No bound state of the whole molecule was found.", "The layer is crowded, in that its weakest molecule gains 1.9 eV less than a lone one in r²SCAN+rVV10. Any one molecule's loss can relieve that, so a fast loss may only thin the layer."]}}, "notes_on_the_results": {"doubts": ["The program warned of the cell with 10 molecules (density in vacuum)."]}}, "Ta₂O₅": {"form": "a layer of PC₄H₁₀O₃ from BuPO₃H₂, held by O–Ta bonds, in place of some of the face's OH (BuPO₃H₂ + OH* → PC₄H₁₀O₃* + H₂O)", "doubts": ["Some of these results are doubtful; see the notes after them."], "molecules_in_the_cell": 6, "molecules_per_nm2": 4.7, "height_Å": 6.4, "bonds_to_the_face": {"O–Ta": {"for_each_molecule": 1.7, "mean_Å": 2.09}}, "hydrogen_bonds": {"its O–H to the face's O": {"for_each_molecule": 0.2, "mean_Å": 2.28}}, "share_of_the_face_hidden_from_above": 0.98, "widest_opening_from_above_Å": 0.8, "widest_opening_with_one_missing_Å": 1.3, "energy_of_adding_the_first_eV": {"r²SCAN+rVV10": -1.52, "rev-vdW-DF2": -1.37, "optB88-vdW": -1.64, "HSE06-D3(BJ)": -1.72, "ωB97M-V": -1.68, "spread": "0.35 eV (23%)"}, "loss_by_H₂": {"equation": "C₄H₁₀O₃P* + H₂ → BuPO₃H₂ + H*", "doubts": ["Some of these results are doubtful; see the notes after them."], "note": "In r²SCAN+rVV10 its top is crossed far faster than this, and the rate is set by the escape of what leaves.", "reaction_energy_with_the_by_product_adsorbed_eV": {"r²SCAN+rVV10": 0.67, "rev-vdW-DF2": 0.62, "optB88-vdW": 0.66, "HSE06-D3(BJ)": 0.57, "ωB97M-V": 0.75, "spread": "0.18 eV (27%)"}, "vibrations": "calculated", "log10_rate_per_molecule_per_second": {"r²SCAN+rVV10": [-15.0, -9.0], "rev-vdW-DF2": [-12.0, -6.6, -3.3], "optB88-vdW": [-15.5, -9.4, -5.5], "HSE06-D3(BJ)": [-12.9, -7.3, -3.9], "ωB97M-V": [-15.3, -9.3, -5.4]}, "notes_on_the_results": {"doubts": ["The layer is crowded, in that its weakest molecule gains 0.7 eV less than a lone one in r²SCAN+rVV10. Any one molecule's loss can relieve that, so a fast loss may only thin the layer."]}}, "notes_on_the_results": {"doubts": ["Its first molecule's energy is -1.52 eV in r²SCAN+rVV10, where the separate calculation of its reactions on the clean face gave -0.89, at another site or in another pose or cell."]}}}, "precursor_on_a_full_layer": {"Mo(110)": {"note": "These take the layer as given, though r²SCAN+rVV10 doesn't show it to stay at 400 or 550 °C.", "doubts": ["Some of these results are doubtful; see the notes after them."], "whole_molecule": {"held_by": "the charge that it has traded with the surface, with no bond or hydrogen bond, going by distances", "shortest_distances_Å": {"its Mo to an inhibitor's H": 2.77}, "height_of_its_Mo_above_the_undisturbed_layer's_highest_heavy_atom_Å": 2.9, "bader_charge_of_the_bound_molecule_e": -0.68, "binding_energy_eV": {"r²SCAN+rVV10": -1.65, "rev-vdW-DF2": -1.32, "optB88-vdW": -1.53, "spread": "0.33 eV (20%)"}, "vibrations": "estimated", "desorption": {"log10_prefactor_per_second_at_400_C": 16.8, "log10_rate_constant_per_second": {"r²SCAN+rVV10": [2.3, 5.6, 7.6], "rev-vdW-DF2": [5.5, 8.1, 9.6], "optB88-vdW": [3.5, 6.5, 8.4], "spread": [3.2, 2.5, 2.0]}}}, "notes_on_the_results": {"doubts": ["The bound precursor is partly or wholly an ion, with no bond to the face or the layer. Such ions repel, so this binding holds only for about one to a cell, and doesn't show that they would fill the sites. No hybrid checked that transfer of charge, which semilocal functionals tend to overstate."]}}, "Ta₂O₅": {"cell": "1.27 nm², with 198 atoms in the slab and its layer, 1×1 k-points and a cutoff of 540 eV", "not_searched": ["The layer leaves no site for exchange of its Cl with the face's O–H."], "whole_molecule": {"held_by": "no bond or hydrogen bond, going by distances", "shortest_distances_Å": {"its Cl to an inhibitor's H": 2.75}, "height_of_its_Mo_above_the_undisturbed_layer's_highest_heavy_atom_Å": 0.7, "bader_charge_of_the_bound_molecule_e": 0.0, "binding_energy_eV": {"r²SCAN+rVV10": -0.62, "rev-vdW-DF2": -0.54, "optB88-vdW": -0.81, "HSE06-D3(BJ)": -0.71, "spread": "0.27 eV (44%)"}, "vibrations": "estimated", "desorption": {"log10_prefactor_per_second_at_400_C": 16.5, "log10_rate_constant_per_second": {"r²SCAN+rVV10": [12.0, 13.0, "at once"], "rev-vdW-DF2": [12.7, "at once", "at once"], "optB88-vdW": [10.2, 11.6, 12.5], "HSE06-D3(BJ)": [11.1, 12.3, 13.1], "spread": [2.5, null, null]}}}, "fastest_reaction_by_r²SCAN+rVV10_at_400_C": {"equation": "[C₄H₉O₃P]H* + MoCl₅ → [C₄H₉O₃P]MoCl₄* + HCl, where the inhibitor's group is in square brackets", "doubts": ["Some of these results are doubtful; see the notes after them."], "sort": "an attack at the inhibitor's own O–H", "lengths_at_its_top_Å": {"H–Cl, forming": 1.48, "Mo–O, forming": 2.04}, "vibrations": "estimated", "log10_prefactor_per_second_at_400_C": 12.4, "notes_on_the_results": {"doubts": ["Its saddle wasn't followed down to the reactants and the products.", "In the learned potential its products didn't keep the equation's bonds while they lay together on the surface, so only their energy apart is given."]}}}}, "precursor_on_a_layer_with_one_molecule_missing": {"Mo(110)": {"note": "These take the layer as given, though r²SCAN+rVV10 doesn't show it to stay at 400 or 550 °C.", "doubts": ["Some of these results are doubtful; see the notes after them."], "whole_molecule": {"held_by": "the charge that it has traded with the surface, with no bond or hydrogen bond, going by distances", "shortest_distances_Å": {"its Cl to an inhibitor's H": 2.63}, "height_of_its_Mo_above_the_undisturbed_layer's_highest_heavy_atom_Å": 1.6, "bader_charge_of_the_bound_molecule_e": -0.83, "binding_energy_eV": {"r²SCAN+rVV10": -2.31, "rev-vdW-DF2": -1.84, "optB88-vdW": -2.13, "spread": "0.47 eV (20%)"}, "vibrations": "estimated", "desorption": {"log10_prefactor_per_second_at_400_C": 16.8, "log10_rate_constant_per_second": {"r²SCAN+rVV10": [-4.1, 0.6, 3.6], "rev-vdW-DF2": [0.5, 4.2, 6.5], "optB88-vdW": [-2.3, 2.0, 4.7], "spread": [4.6, 3.6, 2.9]}}}, "fastest_reaction_by_r²SCAN+rVV10_at_400_C": {"equation": "MoCl₅ → MoCl₄* + Cl*", "doubts": ["Some of these results are doubtful; see the notes after them."], "sort": "scission of its Mo–Cl bond", "lengths_at_its_top_Å": {"Mo–Cl, parting": 4.19}, "reaction_energy_eV": {"r²SCAN+rVV10": -2.17, "rev-vdW-DF2": -1.47, "optB88-vdW": -1.76, "spread": "0.70 eV (32%)"}, "vibrations": "from the clean face and estimated", "log10_prefactor_per_second_at_400_C": 12.0, "notes_on_the_results": {"doubts": ["By r²SCAN+rVV10 at 400 °C its product mostly falls back, so its rate rests on the assumed further step, and would be higher if that is quicker, as when its parts move apart on the metal or one of them desorbs.", "Its saddle wasn't followed down to the reactants and the products.", "Its product has a MoCl₄ with no bond to the face or the layer. Whether that would stay wasn't calculated.", "The search met a form of the layer that lies 0.32 eV below the one that it was given, and its energies count from that.", "The search moved inhibitors by up to 2.1 Å across the face, and the energies include that. No barrier to those moves was calculated, so the layer may block more than this shows."]}}, "note_on_the_rates": "They take the molecule to wait as the bound ion, whose coverage isn't known. An empty site's rate, which is an upper limit, has a log10 of 1.2 at 400 °C in r²SCAN+rVV10.", "notes_on_the_results": {"doubts": ["The bound precursor is partly or wholly an ion, with no bond to the face or the layer. Such ions repel, so this binding holds only for about one to a cell, and doesn't show that they would fill the sites. No hybrid checked that transfer of charge, which semilocal functionals tend to overstate.", "The search met a form of the layer that lies 0.32 eV below the one that it was given, and its energies count from that."]}}, "Ta₂O₅": {"cell": "1.27 nm², with 182 atoms in the slab and its layer, 1×1 k-points and a cutoff of 540 eV", "doubts": ["Some of these results are doubtful; see the notes after them."], "not_searched": ["The products of scission of its Mo–Cl bond didn't keep their bonds as DFT relaxed them."], "whole_molecule": {"held_by": "bonding of its Mo to an inhibitor's O and hydrogen bonding of its Cl to an inhibitor's H", "shortest_distances_Å": {"its Cl to an inhibitor's H": 2.08, "its Mo to an inhibitor's O": 2.07}, "height_of_its_Mo_above_the_undisturbed_layer's_highest_heavy_atom_Å": -1.7, "bader_charge_of_the_bound_molecule_e": -0.16, "binding_energy_eV": {"r²SCAN+rVV10": -1.28, "rev-vdW-DF2": -0.94, "optB88-vdW": -1.29, "HSE06-D3(BJ)": -1.31, "spread": "0.37 eV (29%)"}, "vibrations": "estimated", "desorption": {"log10_prefactor_per_second_at_400_C": 17.4, "log10_rate_constant_per_second": {"r²SCAN+rVV10": [6.3, 8.8, 10.3], "rev-vdW-DF2": [9.6, 11.4, 12.4], "optB88-vdW": [6.2, 8.7, 10.3], "HSE06-D3(BJ)": [6.0, 8.5, 10.1], "spread": [3.6, 2.9, 2.3]}}}, "other_reactions": [{"doubts": ["Some of these results are doubtful; see the notes after them."], "notes_on_the_results": {"doubts": ["Its top is a constrained structure, and no saddle.", "Its top is a structure with its bonds held at the far end of the learned potential's path, which was still rising there.", "In the learned potential its products didn't keep the equation's bonds while they lay together on the surface, so only their energy apart is given.", "The search met a form of the layer that lies 0.24 eV below the one that it was given, and its energies count from that.", "Other bonds changed too, or an inhibitor was pushed up, and the energies include that."]}}], "notes_on_the_results": {"doubts": ["The search met a form of the layer that lies 0.24 eV below the one that it was given, and its energies count from that.", "Other bonds changed too, or an inhibitor was pushed up, and the energies include that."]}}}, "comparison": {"about": "These are calculated steps on ideal slabs, and no forecast of whether or where a film grows, even where the methods agree. A rule that we built on such steps called 22 of 50 published cases of selective deposition rightly (44%), where always saying “no selectivity” gets 25. What follows comes from the same states as the rates above. The precursor's uptake is how often an empty site gains it for at least a second. Where the bound molecule stays that long, every collision is assumed to count, less any that a calculated saddle before that state turns back. Otherwise it's the collisions times the chance of its likeliest reaction that leaves its central atom there. It has a range where a product can fall back or carry that atom off, or where the whole molecule, if it ignored its neighbours, would fill most sites but leaves within a second, as the further step that uses that state up takes a second or no time. Where r²SCAN+rVV10 has a by-product leave within that second, its calculated exit is the further step, and gives no range. By our own criterion the inhibitor stays where a lone molecule takes the layer's form within 100 s at 100 Pa, and then can't return to the gas within a second. A form that loses an H to a metal, or an acidic one to a bare metallic nitride's N or a metal's adsorbed O (whose hop to the metal is assumed), stays instead unless it's over 0.2 eV uphill in free energy, with that H adsorbed or gone as H₂ at 0.1 Pa, and always where we lack the H's energy. The layer is then taken to be complete, unless heat removes one of its molecules, or takes one over the top of a scission on a metal (other than a β hydrogen's), within a second, which may only thin it, and the precursor then has no rate. Nor has it where a form that wouldn't last crosses such a top, or loses one of two fragments other than H, sooner than it returns to the gas. Otherwise, where no form stays the surface is taken to be clean, though a few molecules may still break there, and where only another form does, whose layer wasn't calculated, the precursor has no rate. A layer is full by our own cut-off on what a further molecule gains, and a missing molecule's site is as it was before the inhibitor came. Further bonds, cross-links and reactions of a molecule's leftover ligands are left out, and only a few sorts of loss were searched. A form that has given off a by-product is assumed not to return, though on a hydroxylated oxide it might, by taking a neighbouring OH's proton.", "the_inhibitor's_fate": {"Mo(110)": {"note": "These leave out a possible way of decomposing, which wasn't searched.", "r²SCAN+rVV10": ["stays", "thins or decomposes", "thins or decomposes"], "rev-vdW-DF2": ["stays but may not fill its layer", "thins or decomposes", "thins or decomposes"], "optB88-vdW": ["stays", "thins or decomposes", "thins or decomposes"]}, "Ta₂O₅": {"note": "These leave out its decomposition, which has no calculated rate.", "r²SCAN+rVV10": ["stays", "stays", "stays"], "rev-vdW-DF2": ["stays", "stays", "stays"], "optB88-vdW": ["stays", "stays", "stays"], "HSE06-D3(BJ)": ["stays", "stays", "stays"], "ωB97M-V": ["stays", "stays", "stays"]}}, "log10_of_the_precursor's_uptake_on_Mo(110)_over_that_on_Ta₂O₅": {"without the inhibitor": {"r²SCAN+rVV10": [0.0, 0.0, 0.0], "rev-vdW-DF2": [0.0, 0.0, 0.0], "optB88-vdW": [0.0, 0.0, 0.0], "spread": [0.0, 0.0, 0.0]}}, "at_400_C": {"the inhibitor": "By r²SCAN+rVV10, on Mo(110) the inhibitor thins or decomposes, and on Ta₂O₅ it stays. On Mo(110) heat breaks up a better-held molecule of the layer in very roughly 10^-2 s (2 PC₄H₁₀O₃* → PC₄H₁₀O₂* + PC₄H₉O₃* + HO*, +0.2 eV), though its fragments may rejoin. What that leaves can differ from the calculated gap. On Ta₂O₅ no rate is given for the layer's loss by heat.", "without the inhibitor": "By r²SCAN+rVV10, on Mo(110) the precursor binds by 6.8 eV and stays, and is assumed to be taken up at every collision, which is an upper limit, as any barrier on its way in is left out. On Ta₂O₅ the precursor binds by 2.5 eV and stays, and is assumed to be taken up at every collision, which is an upper limit, as any barrier on its way in is left out. Its calculated uptake is within tenfold on the two by all 3 methods. It's over 1 s⁻¹ on both by all 3 methods."}}, "run_times": {"about": "Measured hours of all the calculations that this pair draws on, most of which other records share. A card is a GPU.", "programs": ["dft", "dft", "PET-MAD-S 1.6.0", "dft-python", "simple-dftd3 1.7"], "r²SCAN+rVV10": {"core_hours": 2972.49, "card_hours": 0.72}, "rev-vdW-DF2": {"core_hours": 254.67}, "optB88-vdW": {"core_hours": 300.64}, "HSE06-D3(BJ)": {"core_hours": 134.34, "card_hours": 0.17}, "ωB97M-V": {"core_hours": 145.6, "card_hours": 0.28}, "searches, and other runs": {"core_hours": 1157.85, "card_hours": 0.38}}}